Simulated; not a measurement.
{"formula": "Na3AuH4", "space_group": "Pmn2_1", "property": "Bader charges", "method": {"name": "r²SCAN, with Bader's analysis of the density", "program": "our DFT code", "known_error": "In our tests on over 100 crystals, our DFT code's and VASP's mean charges of an element differed by 0.01 e in the median, and by about 0.3 e at most, in perchlorates, where our DFT code's match a calculation with all the electrons."}, "notes": ["Sites are numbered by element in the order of the structure's list, and are given only where an element's atoms differ by 0.05 e or more.", "A Bader charge is not an oxidation state: in a salt it's usually smaller, and in an alloy it also counts how the atoms share the space.", "Our own script averages the atoms' charges, and gives any maximum of the density on a bond between two like atoms of a non-metal or metalloid to those atoms.", "The values leave out spin–orbit coupling.", "The remaining notes are on the crystal's structure and ground state.", "The gap in r²SCAN is typically 20 to 30% too narrow, by our tests."], "structure": {"cell": {"a": 6.82, "b": 6.103, "c": 5.599}, "sites": [["Na", "2a", 0, 0.0955, 0], ["Na", "4b", 0.2411, 0.3334, 0.4936], ["Au", "2a", 0, 0.7921, 0.4804], ["H", "2a", 0, 0.0821, 0.4195], ["H", "2a", 0, 0.7799, 0.7979], ["H", "4b", 0.228, 0.6973, 0.3984]], "relaxed_in": "r²SCAN", "starting_structure": "a calculated one from the Alexandria database"}, "values": {"mean_charges_e": {"Na": 0.83, "Au": -0.51, "H": -0.49}, "charges_of_unlike_sites_e": {"H1": -0.53, "H2": -0.52, "H3": -0.46}, "mean_basin_volumes_Å3": {"Na": 10.5, "Au": 35.6, "H": 12.3}}, "ground_state": {"method": "r²SCAN", "program": "our DFT code", "energy_above_hull_meV_per_atom": 39, "magnetic_order": "none"}, "run_times": {"this_property": ["Our DFT code, r²SCAN single point with Bader charges (16 atoms, 160 k-points): 26 s on 4 vCPUs (Intel Xeon)."]}}